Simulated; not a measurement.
{"formula": "Cs2Pt3Po4", "space_group": "Fmmm", "property": "electric field gradients and quadrupole couplings", "method": {"name": "r²SCAN+rVV10", "program": "dft", "known_error": "In our tests on 74 crystals, 83 quadrupole couplings of various elements lay typically 10% from the measured ones, and within 25% four times in five, though small ones can be far off."}, "notes": ["The gradients are for atoms at rest. Vzz is the tensor's principal value of largest size. A coupling is the size of eQVzz/h, for the isotope's tabulated quadrupole moment Q (Stone, IAEA, INDC(NDS)-0833, 2021). A site's number counts its element's sites in the structure's order.", "Spin–orbit coupling is left out, which can move the gradients at and beside Pt and Po. In our tests it moved some heavy elements' by next to nothing, and Bi's in Bi₂Se₃ by over half.", "We haven't compared a gradient at Po with measurement, so the known error doesn't cover it.", "The remaining notes are on the crystal's structure and ground state.", "Nearly all the compounds of Po from which the hull is built are copies of like elements' compounds, so a missing competing phase is likelier than usual.", "The ground state's two gaps alone don't show whether spin–orbit coupling has inverted the bands.", "Without spin–orbit coupling, the gap in r²SCAN+rVV10 of a compound of Pb, Bi or Po can be far wider than the real one, as it is in PbTe and Bi₂Te₃.", "With spin–orbit coupling a gap in r²SCAN+rVV10 is usually too narrow, unless the bands are inverted, so it needn't be nearer the real one than the gap without."], "caution": "Some of these results are doubtful; see the notes after them.", "values": {"sites": {"Cs": {"Vzz_1e21_V_per_m2": 6.7, "asymmetry": 0.36, "Vzz_axis": "along c (towards a neighbouring Cs)", "isotope": "133Cs", "quadrupole_coupling_size_MHz": 0.556, "highest_NQR_line_MHz": 0.117}, "Pt1": {"Vzz_1e21_V_per_m2": null}, "Pt2": {"Vzz_1e21_V_per_m2": null}, "Po": {"Vzz_1e21_V_per_m2": -4.44, "asymmetry": 0.66}}}, "structure": {"cell": {"a": 7.075, "b": 12.412, "c": 14.255}, "sites": [["Cs", "8i", 0, 0, 0.3679], ["Pt", "4a", 0, 0, 0], ["Pt", "8e", 0.25, 0.25, 0], ["Po", "16m", 0, 0.1661, 0.1241]], "relaxed_in": "r²SCAN+rVV10", "starting_structure": "a guess, made by putting other elements into another crystal's structure, with its cell estimated from like compounds, by learned potentials and a fit to DFT's volumes"}, "ground_state": {"method": "r²SCAN+rVV10", "program": "dft", "energy_above_hull_meV_per_atom": 28, "magnetic_order": "none"}, "notes_on_the_results": {"notes": ["In 10²¹ V/m², Vzz comes out as +7.81 (asymmetry 0.65) at Pt1 and −3.68 (asymmetry 0.90) at Pt2. That isn't given as a value, since it's what is left of large parts that cancel, on which our codes have disagreed.", "Where the asymmetry is near 1, Vzz's sign and axis say little."]}, "run_times": {"this_property": ["r²SCAN+rVV10 single point with electric field gradients (9 atoms, 160 k-points): 64 s on 4 vCPUs (Intel Xeon)."]}}